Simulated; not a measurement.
{"formula": "TbAuAl", "space_group": "Pnma", "property": "Bader charges", "method": {"name": "r²SCAN, with Bader's analysis of the density", "program": "our DFT code", "known_error": "In our tests on ten compounds of lanthanides with 4f in the core, our DFT code's charge on the lanthanide was 0.03 to 0.08 e higher than VASP's, and no other element's differed by more."}, "notes": ["A Bader charge is not an oxidation state: in a salt it's usually smaller, and in an alloy it also counts how the atoms share the space.", "Our own script averages the atoms' charges, and gives any maximum of the density on a bond between two like atoms of a non-metal or metalloid to those atoms.", "Electrons between the atoms, as in an electride, count as an atom's unless the density has a maximum there.", "The values leave out spin–orbit coupling.", "The remaining notes are on the crystal's structure and ground state.", "Tb is calculated as trivalent, with its 4f electrons held in the core, so their moment and levels are left out. Its PAW file is pslibrary's, regenerated with an added f projector that was set by agreement with VASP.", "The ground state's values with spin–orbit coupling are our DFT code's without it, plus the changes that VASP finds in r²SCAN, since our DFT code can't add it with our PAW files that hold 4f electrons in the core."], "caution": "The crystal's structure or ground state is in some doubt; see the notes after the results.", "values": {"mean_charges_e": {"Tb": 1.59, "Au": -2.79, "Al": 1.19}, "mean_basin_volumes_Å3": {"Tb": 17.5, "Au": 33.5, "Al": 11.4}}, "structure": {"cell": {"a": 7.23, "b": 4.453, "c": 7.749}, "sites": [["Tb", "4c", 0.0082, 0.25, 0.1975], ["Au", "4c", 0.2884, 0.25, 0.9059], ["Al", "4c", 0.1729, 0.25, 0.5787]], "relaxed_in": "r²SCAN", "starting_structure": "a calculated one from the Materials Project"}, "ground_state": {"method": "r²SCAN", "program": "our DFT code", "energy_above_hull_meV_per_atom": 0, "magnetic_order_without_4f_moments": "none"}, "notes_on_the_results": {"notes": ["The remaining notes are on the crystal's structure and ground state.", "Only estimates put some other structures of this formula higher, so one may still be lower. They rest partly on a stored DFT result in VASP's r²SCAN, shifted by a fit to the scale of our DFT code's r²SCAN, and partly on a structure that a learned potential relaxed, and DFT didn't."]}, "run_times": {"this_property": ["Our DFT code, r²SCAN single point with Bader charges (12 atoms, 360 k-points): 14 s on 16 vCPUs (AMD EPYC)."]}}